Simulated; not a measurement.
{"property": "capture of carriers at a defect's level", "host": "monoclinic HfO₂", "formula": "HfO2", "space_group": "P2_1/c", "defect": "C on a site of O next to La on a site of Hf", "symbol": "C_O–La_Hf", "level": "(+2/+1)", "lies_on": "site 2 of O's 2 kinds (3 Hf at a mean 2.08 Å in the crystal)", "method": "Every value is calculated by DFT, and not measured, in our plane-wave PAW DFT code. Each is under its method's name: the screened hybrid HSE06; DD-r²SCAN, which is r²SCAN with a share of 1/ε∞ = 0.22 of unscreened exact exchange; the middle-range hybrid HISS; or plain r²SCAN, whose gap is too narrow. The cell has 144 sites, on r²SCAN's lattice, with one mean-value k-point and smooth cutoffs centred on 510 eV (HSE06 and HISS) and 540 eV (DD-r²SCAN and r²SCAN). Each charge's start came from a search of many sites, shapes and spins in r²SCAN and HSE06, on an earlier build. HSE06 relaxed those starts. To find two states that a downhill path joins, one charge's structure is then given the other charge and relaxed. Each method relaxed both states at those spins, and followed each along the line through the minima, with closed shells kept unpolarised. Lower electronic states were searched for at both minima's structures, and not at the other points. The points take a looser SCF tolerance than the default, which moved a test's energy by under 0.2 meV. Where the carrier leaves its orbital on the defect, the difference of the two curves is extended as a straight line. Levels have Kumagai and Oba's correction (Phys. Rev. B 89, 195205), and count from that method's own band edges. The ions beyond the cell are added, as a second vibration that a point charge displaces, to the relaxation energies, Huang–Rhys factors, light, barriers and cross-sections. Cross-sections follow Alkauskas, Yan and Van de Walle (Phys. Rev. B 90, 075202), on each method's anharmonic curves. All take HSE06's electron–phonon coupling with the bands within 26 meV of the edge, uncorrected for the cell's charge, and a point charge's Sommerfeld factor at HSE06's harmonic mean mass. That analysis is by our own code. There is no spin–orbit coupling, dispersion term, vibrational entropy or narrowing of the gap by vibrations.", "lab_check": {"result": "This kind missed most of the marks that were set before it was compared with measurements. Only its levels passed. The figures are HSE06's, mostly for Si, Ge and GaN, and no gate oxide or silicon nitride was checked.", "levels": "Passed in HSE06 and DD-r²SCAN, and missed in the other two. 55 of 57 were found, and missed by 0.13 eV on average (10% of the gap), and by up to 0.67. DD-r²SCAN's missed by 0.13, HISS's by 0.18 and r²SCAN's by 0.28. Differences within a host missed by 0.14 eV, which is 90% of their mean size, though those over 0.2 eV had the right sign in 93% of pairs. The only three in oxides (Ga₂O₃ and ZnO) were all about 0.4 eV too shallow (34 to 71% of their depth). HSE06's gaps of GaN and AlN are 8% too narrow, and the other hybrids' 5 to 16% too wide. Oxides' gaps may be further off.", "relaxation_energies": "Missed. 20 were too large by 0.17 eV on average (53% of the measured mean), as an offset and not a factor, and the other hybrids' were larger still. In GaN about 0.07 eV of that comes from how the measured ones are defined. Changes within a host were good to 28%, and those over 0.1 eV had the right sign in 96% of pairs. Ten phonon energies were 37% too low, largely as they leave out the ions beyond the cell.", "light": "Missed. All 16 energies were too low, by 0.45 eV on average (17%; DD-r²SCAN's missed by 12% and HISS's by 11%) and by up to 1.3 in ZnO, though changes over 0.2 eV within a host all had the right sign. Ten widths in GaN were within 11% on average, but their order was unreliable.", "cross_sections": "Missed badly. 30 of 44 got a value. The 16 that release under three times their relaxation energy were off by a median factor of 10, and by up to 10⁵. The other 14 were off by a median factor of about 6,000, and by up to 10¹⁰ or more, nearly all too low, as were all 7 at attractive centres.", "barriers": "Missed. The cross-sections' own had a value for only 11, which missed by 0.02 eV on average, or as much as their size. Of the 16 classical barriers on the curves, 8 were under 0.1 eV, and the rest were 0.12 to 2.3 eV. So a high barrier or a small cross-section here doesn't show that the real capture is slow."}, "known_error": "A random sample, of 69 levels of 25 defects, was repeated in HSE06 in a cell about twice as large, at one k-point. In gaps over 2 eV the levels moved by 0.3% of the gap on average, the relaxation energies by 1.5% of their mean and the barriers by 5% of theirs. In narrower gaps those were 1.3%, 7% and 27%, the last mostly in a few cases. Cross-sections typically moved under twofold, but at worst by over 10⁵ (in Ge). By the later, fuller set of those repeats, about one in nine distances between the minima, and one in seven Huang–Rhys factors, moved by 10% or more. Searching 26 crossings in all coordinates changed their barriers by about 20% of their mean, and lowered 5 by over 0.1 eV. In a small cell, VASP's HSE06 repeated 172 sums of the two relaxation energies to 0.3% of their mean in the wider gaps, and to 0.5% in the narrower. In one more it ended in another electronic state, and was 55% higher. A barrier that rests on an extended curve is rough. Searching 61 defects again, with three times the random moves, found a lower state at 7 of their 183 stable charges (4%).", "definitions": "Q is the mass-weighted distance along the straight line from the higher charge's minimum (x = 0) to the lower's (x = 1). A charge's relaxation energy is its energy at the other's structure above its own minimum. Its phonon energy is from the cell's curvature along Q about that minimum, and its Huang–Rhys factor counts the phonons in its relaxation. A barrier on the curves is the least classical energy at which the two states meet, with the carrier at its band's edge. Tunnelling or a crossing off the line can make a real activation energy far lower, and a repulsive centre's field adds to it. Marcus's is (released − λ)²/4λ, for the mean relaxation energy λ, where the two are within twofold. A capture is inverted if it releases more than the final charge's relaxation energy. Light's energies are vertical ones, between the level and that band's edge. They're given where they lie in the gap and both charges keep the carrier on the defect, and don't show that it glows. A width is at half height, for a Gaussian. It takes one vibration along the line for all those in the cell, and so is narrower than they would give wherever soft and stiff ones both take part. A cross-section is for direct capture by many phonons alone, into one final structure, and is the coefficient over √(3kT/m), with the density-of-states mass. It leaves out capture through excited or hydrogen-like states, other vibrations, Auger capture and light, so a real one can be far larger. The carrier is taken to be in its band, though many oxides trap holes by themselves. A host's atom between the sites, with an empty site beside it, has sometimes just swung aside by about 1 Å, with its bonds whole. A small v is a vacancy.", "notes_with_values_in_HSE06_unless_they_name_another_method": ["In this host HSE06 traps a hole with no defect, about 0.11 eV from its band's edge. So a defect binds one only by as much as its level is deeper than that.", "Some of these results are doubtful; see the notes after them."], "band_gap_eV": {"HSE06": 5.72, "DD-r²SCAN": 6.58, "HISS": 6.58, "r²SCAN": 4.59}, "level_above_valence_band_eV": {"HSE06": 2.36, "DD-r²SCAN": 2.69, "HISS": 2.82, "r²SCAN": 1.59}, "distance_between_the_minima_u½Å": {"HSE06": 3.15, "DD-r²SCAN": 3.11, "HISS": 3.11, "r²SCAN": 3.09}, "longest_move_of_an_atom_Å": {"HSE06": 0.2, "DD-r²SCAN": 0.19, "HISS": 0.18, "r²SCAN": 0.2}, "part_of_each_relaxation_energy_from_ions_beyond_the_cell_eV": 0.28, "states": [{"charge": 2, "net_spin_μB": 1, "structure_in_HSE06": "One La lies on a 7-fold site of Hf, with 7 O at 2.21 to 3.02 Å and 1 C at 2.81 Å. One C lies between the sites, with 1 O at 1.22 Å, 2 Hf at 2.30 to 2.43 Å and 1 La at 2.81 Å. A 3-fold site of O is empty, 1.86 Å from the La and 1.39 Å from the C. Those two atoms are 2.81 Å apart.", "relaxation_energy_eV": {"HSE06": 1.35, "DD-r²SCAN": 1.41, "HISS": 1.47, "r²SCAN": 1.23}, "phonon_energy_meV": {"HSE06": 31, "DD-r²SCAN": 33, "HISS": 33, "r²SCAN": 30}, "Huang_Rhys_factor": {"HSE06": 38.0, "DD-r²SCAN": 38.0, "HISS": 39.0, "r²SCAN": 35.0}}, {"charge": 1, "net_spin_μB": 2, "structure_in_HSE06": "One La lies on a 7-fold site of Hf, with 7 O at 2.23 to 3.01 Å and 1 C at 2.66 Å. One C lies between the sites, with 1 O at 1.32 Å, 3 Hf at 2.33 to 2.68 Å and 1 La at 2.66 Å. A 3-fold site of O is empty, 1.86 Å from the La and 1.40 Å from the C. Those two atoms are 2.66 Å apart.", "relaxation_energy_eV": {"HSE06": 1.51, "DD-r²SCAN": 1.55, "HISS": 1.59, "r²SCAN": 1.41}, "phonon_energy_meV": {"HSE06": 32, "DD-r²SCAN": 33, "HISS": 33, "r²SCAN": 31}, "Huang_Rhys_factor": {"HSE06": 42.0, "DD-r²SCAN": 42.0, "HISS": 43.0, "r²SCAN": 39.0}}], "electron_capture": {"reaction": "C_O–La_Hf(+2) + e⁻ → C_O–La_Hf(+1)", "centre": "attractive", "energy_released_eV": {"HSE06": 3.36, "DD-r²SCAN": 3.89, "HISS": 3.76, "r²SCAN": 2.99}, "barrier_rests_on_an_extended_curve_in": "DD-r²SCAN and r²SCAN", "Marcus's_barrier_eV": {"HSE06": 0.65, "DD-r²SCAN": 0.99, "HISS": 0.81, "r²SCAN": 0.53}, "emitted_light_eV": {"HSE06": 1.85, "DD-r²SCAN": 2.34, "HISS": 2.17, "r²SCAN": 1.59}, "its_width_at_0_K_eV": {"HSE06": 0.59, "DD-r²SCAN": 0.61, "HISS": 0.61, "r²SCAN": 0.58}, "absorbed_light_that_frees_the_carrier_eV": {"HSE06": 4.71, "DD-r²SCAN": 5.3, "HISS": 5.23, "r²SCAN": 4.22}, "doubts_on_the_cross_section": "An attractive centre often captures much faster through its hydrogen-like states.", "direct_multiphonon_cross_section_at_300_K_cm²": {"HSE06": 2e-19, "DD-r²SCAN": 1.2e-22, "HISS": 3.1e-21, "r²SCAN": 3.4e-18}, "its_range_among_the_hybrids_in_decades": 3.2, "in_HSE06": {"coupling_eV_per_u½Å": 0.022, "coupling_taken_at": "C_O–La_Hf(+1)", "Sommerfeld_factor_at_300_K": 21.0, "coefficient_at_300_K_cm³_per_s": 1.8e-12, "cross_section_cm²": {"150 K": 1.4e-20, "450 K": 2.2e-18}, "its_activation_energy_near_300_K_eV": 0.14}}, "hole_capture": {"reaction": "C_O–La_Hf(+1) + h⁺ → C_O–La_Hf(+2)", "centre": "repulsive", "energy_released_eV": {"HSE06": 2.36, "DD-r²SCAN": 2.69, "HISS": 2.82, "r²SCAN": 1.59}, "barrier_rests_on_an_extended_curve_in": "HSE06, DD-r²SCAN, HISS and r²SCAN", "barrier_on_the_curves_eV": {"r²SCAN": 0.04}, "Marcus's_barrier_eV": {"HSE06": 0.15, "DD-r²SCAN": 0.25, "HISS": 0.27, "r²SCAN": 0.01}, "emitted_light_eV": {"HSE06": 1.01, "DD-r²SCAN": 1.28, "HISS": 1.34, "r²SCAN": 0.36}, "its_width_at_0_K_eV": {"HSE06": 0.52, "DD-r²SCAN": 0.54, "HISS": 0.55}, "absorbed_light_that_frees_the_carrier_eV": {"HSE06": 3.87, "DD-r²SCAN": 4.24, "HISS": 4.41, "r²SCAN": 3.0}, "doubts_on_the_cross_section": "The coupling along the line is very weak, as it is where symmetry forbids it, so other vibrations, or a band just past the edge, may carry the capture.", "direct_multiphonon_cross_section_at_300_K_cm²": {"HSE06": 1.5e-22, "DD-r²SCAN": 3.1e-24, "HISS": 2.5e-24, "r²SCAN": 2e-20}, "its_range_among_the_hybrids_in_decades": 1.8, "in_HSE06": {"coupling_eV_per_u½Å": 0.0009, "coupling_taken_at": "C_O–La_Hf(+2)", "Sommerfeld_factor_at_300_K": 0.0014, "coefficient_at_300_K_cm³_per_s": 1e-15, "cross_section_cm²": {"150 K": 5.6e-24, "450 K": 1.2e-21}, "its_activation_energy_near_300_K_eV": 0.13}}, "agreement_between_methods": {"the_level_lies": {"in the gap's lower half": "HSE06, DD-r²SCAN, HISS and r²SCAN"}, "the_lower_barrier_on_the_curves_is": {"the hole's": "HSE06, DD-r²SCAN, HISS and r²SCAN"}, "the_electron's_capture_is": {"inverted": "HSE06, DD-r²SCAN, HISS and r²SCAN"}, "the_hole's_capture_is": {"inverted": "HSE06, DD-r²SCAN, HISS and r²SCAN"}, "range_of_λ_among_the_hybrids_as_percent_of_its_mean": 7}, "atoms_in_HSE06": {"orbital_that_takes_the_carrier": "By Löwdin's projections at x = 0.5 and one k-point, which can make like atoms differ, it has 55% on C1 (mostly p), 14% on O1 (mostly p) and 6% on O3 (mostly p), and 1% on the half of the atoms that is furthest from the defect.", "bonds_and_near_distances_that_change_most_Å_from_+2_to_+1": ["Hf3–C1 2.914 → 2.680", "La1–C1 2.806 → 2.663", "Hf4–O1 2.604 → 2.473", "Hf3–O1 2.327 → 2.214", "O1–C1 1.219 → 1.320", "Hf2–O1 2.337 → 2.248"], "columns": "atom | place at x = 0, in Å from the defect's middle | move to x = 1, in Å | moments at x = 0 and 1, in μB | Bader charges likewise", "nearest_atoms": ["La1 | 1.02 0.96 0.57 | 0.01 -0.02 -0.03 | 0.06 0.12 | 2.17 2.15", "C1 | -0.49 -0.97 -0.78 | 0.20 0.02 0.01 | 0.46 0.99 | 0.53 -0.04", "O1 | -0.20 -0.97 -1.96 | 0.06 0.05 -0.12 | 0.20 0.29 | -1.33 -1.33", "O2 | -0.05 2.77 1.24 | 0.00 -0.02 0.01 | 0.00 0.00 | -1.35 -1.35", "Hf1 | -1.79 -1.66 0.99 | 0.02 0.05 -0.09 | 0.07 0.12 | 2.72 2.71", "O3 | -2.67 -0.42 -0.68 | -0.16 0.01 -0.01 | 0.01 0.05 | -1.36 -1.41", "O4 | 1.99 -0.52 2.01 | 0.01 -0.01 -0.01 | 0.00 0.00 | -1.39 -1.39", "O5 | -0.77 -0.57 2.46 | 0.01 0.01 -0.03 | 0.01 0.00 | -1.40 -1.40", "O6 | 0.33 1.67 -1.61 | -0.02 0.05 0.02 | 0.01 0.01 | -1.34 -1.35", "Hf2 | -1.48 0.97 -1.83 | 0.01 -0.11 0.03 | 0.07 0.12 | 2.66 2.67", "O7 | 2.35 2.19 2.20 | 0.01 0.00 0.00 | 0.01 0.01 | -1.39 -1.40", "O8 | 2.75 2.23 -0.57 | 0.02 0.01 -0.01 | 0.00 0.00 | -1.40 -1.40", "O9 | 2.35 -0.62 -0.75 | 0.10 0.03 -0.02 | 0.00 0.03 | -1.39 -1.38", "O10 | -0.01 -2.65 1.26 | -0.03 -0.04 0.01 | 0.01 0.03 | -1.35 -1.35", "Hf3 | 1.85 -2.07 -2.13 | -0.07 0.05 0.03 | 0.01 0.06 | 2.73 2.74", "Hf4 | -0.88 -1.58 -4.40 | 0.01 0.01 0.04 | 0.01 0.01 | 2.77 2.77"]}, "curves_in_HSE06": {"columns": "x | Q in u½Å | the cell's energy in eV above its own minimum, of C_O–La_Hf(+2) | of C_O–La_Hf(+1). Brackets mark a point that the curve leaves out, as one charge's electrons are changing their state there or before it, and a dash one that wasn't obtained.", "points": ["-1.48 | -4.68 | 2.586 | –", "-1.09 | -3.42 | 1.397 | (4.479)", "-0.71 | -2.25 | 0.602 | 3.480", "-0.35 | -1.11 | 0.145 | 2.222", "0.00 | 0.00 | 0.000 | 1.227", "0.25 | 0.79 | 0.072 | 0.691", "0.50 | 1.58 | 0.282 | 0.306", "0.75 | 2.37 | 0.620 | 0.076", "1.00 | 3.15 | 1.069 | 0.000", "1.34 | 4.22 | (1.782) | 0.138", "1.71 | 5.38 | (2.700) | 0.596", "2.09 | 6.58 | – | 1.394", "2.49 | 7.86 | – | 2.591"]}, "host_crystal": {"primitive_cell_Å": ["5.1136 0.0000 -0.0068", "0.0000 5.1816 0.0000", "-0.8647 0.0000 5.2237"], "supercell_matrix": [[-1, 2, -1], [1, 2, 1], [2, -1, -1]], "nearest_image_Å": 12.4, "means_over_directions_in_r²SCAN": {"optical_permittivity": 4.55, "static_permittivity": 17.6, "mean_longitudinal_optical_phonon_meV": 83}, "masses_of_one_band_and_valley_in_HSE06": {"electron": {"density_of_states": 1.6, "harmonic_mean": 1.3}, "hole": {"density_of_states": 3.1, "harmonic_mean": 2.7}}}, "notes_on_the_results": {"notes_with_values_in_HSE06_unless_they_name_another_method": ["This C_O–La_Hf(+2) lies 0.77 eV above the lowest that was found at that charge, and so is metastable. The level between the two charges' lowest states is at 3.13 eV from the valence band's edge.", "In C_O–La_Hf(+2), C has left its site.", "In C_O–La_Hf(+1), C has left its site.", "C_O–La_Hf(+1) is never the lowest charge (a negative U), by at least 0.06 eV: +2 and 0 are equal at 3.07 eV from the valence band's edge, though their lowest states and its own aren't all on one kind of site."]}, "run_times": ["HSE06 relaxation and search for lower electronic states in our DFT code, 4 runs (144 atoms): 34 to 59 s each on one H100.", "HSE06 in our DFT code: both charges' relaxations, the points of both curves, and the searches for lower electronic states (144 atoms): 325 s on one H100.", "HSE06 relaxation of the perfect supercell, and band edges in the primitive cell, in our DFT code (144 atoms): 19 s on one H200.", "HSE06 electron–phonon couplings with the band edges in our DFT code (144 atoms): 190 s on one H100.", "DD-r²SCAN in our DFT code: both charges' relaxations, the points of both curves, and the searches for lower electronic states (144 atoms): 385 s on one H100.", "DD-r²SCAN relaxation of the perfect supercell, and band edges in the primitive cell, in our DFT code (144 atoms): 17 s on one H200.", "HISS in our DFT code: both charges' relaxations, the points of both curves, and the searches for lower electronic states (144 atoms): 409 s on one H100.", "HISS relaxation of the perfect supercell, and band edges in the primitive cell, in our DFT code (144 atoms): 49 s on one H200.", "r²SCAN in our DFT code: both charges' relaxations, the points of both curves, and the searches for lower electronic states (144 atoms): 1,485 s on 32 vCPUs (Intel Xeon 6975P-C).", "r²SCAN relaxation of the perfect supercell, and band edges in the primitive cell, in our DFT code (144 atoms): 20 s on 32 vCPUs (AMD EPYC)."]}